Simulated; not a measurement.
{"formula": "Ba6PSe2I3", "space_group": "C2/m", "property": "band gap", "method": {"name": "HSE06, without phonons or spin–orbit coupling, but for the values that name the coupling", "program": "dft", "known_error": "In our tests HSE06 closed several narrow gaps, of up to 0.3 eV, and an optical one of 0.75 eV. A zero can also be false where the real crystal has a lower symmetry."}, "notes": ["The calculation keeps the crystal's symmetry, so it could miss a gap that needs orbitals or charges to order, or atoms to pair."], "structure": {"cell": {"a": 8.179, "b": 14.155, "c": 8.502, "beta": 108.67}, "sites": [["Ba", "4i", 0.253, 0, 0.786], ["Ba", "8j", 0.2329, 0.1623, 0.2122], ["P", "2a", 0, 0, 0], ["Se", "4g", 0, 0.3337, 0], ["I", "2d", 0, 0.5, 0.5], ["I", "4h", 0, 0.1694, 0.5]], "relaxed_in": "r²SCAN+rVV10", "starting_structure": "a calculated one from the Alexandria database"}, "values": {"band_gap_eV": 0.0, "band_gap_with_spin_orbit_eV": 0.0}, "ground_state": {"method": "r²SCAN+rVV10", "program": "dft", "energy_above_hull_meV_per_atom": 0, "band_gap_eV": 0.0, "band_gap_with_spin_orbit_eV": 0.0, "magnetic_order": "none"}, "notes_on_the_results": {"notes": ["When HSE06 is made self-consistent with spin–orbit coupling, there is still no gap."]}, "run_times": {"this_property": ["HSE06 single point with band energies (12 atoms, 36 k-points, bands at 8 k-points): 67 s on 32 vCPUs (Intel Xeon).", "r²SCAN+SOC single point with band energies (12 atoms, 63 k-points, with a search for the band edges over many further k-points): 71 s on 16 vCPUs (Intel Xeon).", "HSE06+SOC single point with band energies (12 atoms, 36 k-points, bands at 5 k-points): 10 min on 32 vCPUs (Intel Xeon).", "r²SCAN single point (12 atoms, 3×3×3 k-mesh): 20 s on 4 vCPUs (Intel Xeon).", "r²SCAN single point (12 atoms, 192 k-points): 8 s on 16 vCPUs (AMD EPYC).", "r²SCAN single point with band energies (12 atoms, 96 k-points, bands at 150 k-points): 39 s on 16 vCPUs (Intel Xeon).", "Together these used 6.5 vCPU-hours."]}}